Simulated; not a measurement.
{"formula": "YAgAu4Al2", "space_group": "R-3m", "property": "Bader charges", "method": {"name": "r²SCAN, with Bader's analysis of the density", "program": "our DFT code", "known_error": "In our tests on over 100 crystals, our DFT code's and VASP's mean charges of an element differed by 0.01 e in the median, and by about 0.3 e at most, in perchlorates, where our DFT code's match a calculation with all the electrons."}, "notes": ["Sites are numbered by element in the order of the structure's list, and are given only where an element's atoms differ by 0.05 e or more.", "A Bader charge is not an oxidation state: in a salt it's usually smaller, and in an alloy it also counts how the atoms share the space.", "Our own script averages the atoms' charges, and gives any maximum of the density on a bond between two like atoms of a non-metal or metalloid to those atoms.", "Electrons between the atoms, as in an electride, count as an atom's unless the density has a maximum there.", "The values leave out spin–orbit coupling."], "structure": {"cell": {"a": 4.385, "c": 27.271}, "sites": [["Y", "3a", 0, 0, 0], ["Ag", "3b", 0, 0, 0.5], ["Au", "6c", 0, 0, 0.1212], ["Au", "6c", 0, 0, 0.3945], ["Al", "6c", 0, 0, 0.2403]], "relaxed_in": "r²SCAN", "starting_structure": "a calculated one from the Alexandria database"}, "values": {"mean_charges_e": {"Y": 1.87, "Ag": 0.12, "Au": -1.36, "Al": 1.72}, "charges_of_unlike_sites_e": {"Au1": -1.14, "Au2": -1.58}, "mean_basin_volumes_Å3": {"Y": 15.4, "Ag": 15.9, "Au": 25.8, "Al": 8.5}}, "ground_state": {"method": "r²SCAN", "program": "our DFT code", "energy_above_hull_meV_per_atom": 95, "magnetic_order": "none"}, "run_times": {"this_property": ["Our DFT code, r²SCAN single point with Bader charges (8 atoms, 722 k-points): 24 s on 4 vCPUs (Intel Xeon)."]}}